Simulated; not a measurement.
{"property": "adsorption energy beyond DFT", "adsorbate": "TiCl4", "adsorbate_name": "titanium tetrachloride", "adsorbate_formula": "Cl4Ti", "surface": "bare monoclinic HfO₂(001)", "series": ["Adsorption of the compounds MCl4 on bare monoclinic HfO₂(001), changing the central atom M", "Adsorption of TiCl4 on bare HfO₂, changing its form and face", "Adsorption of TiCl4 on monoclinic HfO₂(001), changing how the surface is ended"], "definition": "The energy of the slab with one adsorbate, less those of the relaxed clean slab and the free adsorbate, so that a negative one means binding. It has no zero-point, thermal or spin–orbit term.", "slab": "The slab was cut from the bulk crystal, with 4 trilayers, of which the lowest is held. Its back is bare and relaxed. Its cell has 64 O and 32 Hf, and one adsorbate on one side, which is 0.95 per nm².", "structures": "A value beyond DFT is from single points on r²SCAN+rVV10's lattice and structures, and not at its own minimum. The structure with the adsorbate is the lowest found in which it stays whole, from poses that learned potentials proposed. Its Ti is bonded to 1 O of the surface; 1 of its Cl is bonded to 1 Hf of the surface; 1 of its Cl is bonded to 2 Hf of the surface.", "methods": {"RPA": "Exact exchange and the RPA's correlation on PBEsol's orbitals, with PAW, cutoffs of 570 eV for the orbitals and 200 eV for the response, and the DFT code's own corrections for that cutoff and for the mesh. It takes the whole slab, without spin, in a cell 24 Å high, with the Γ point, and the free adsorbate in a box. rSE adds renormalised single excitations.", "the functionals": "Plane-wave PAW DFT, with a dipole correction and Gaussian smearing of 0.01 eV, extrapolated to none. r²SCAN+rVV10 relaxed the slabs at a cutoff of 570 eV with the Γ point. rev-vdW-DF2, RPBE-D3, HSE06-D3 and ωB97M-V are self-consistent single points on those structures, at 510 eV (570 for ωB97M-V). D3 is the dftd3 library's, with zero damping for RPBE and Becke–Johnson damping for HSE06. The free adsorbate is in a box, at Γ. The DFT code's cutoffs are the middle of a smooth edge, and its single points have its search for lower electronic states. The slab's runs have no spin, and that with the adsorbate was tested for a magnetic state."}, "known_errors": {"beyond DFT": "This sort of face and adsorbate is unchecked against measurements. Against 13 measured energies of small molecules on bare TiO₂, RPA+rSE erred by 0.23 eV (29%) on average, nearly all by binding too strongly, which missed our marks; RPA erred by 0.06 eV (8%) on average, which met our marks; r²SCAN+rVV10 erred by 0.14 eV (18%) in the same cases. rSE can overshoot in bonds to a metal with an empty d shell. In 76 adsorptions on covalent faces, mostly weak ones (with a median of 0.4 eV), correcting a cluster to CCSD(T) moved RPA+rSE by 0.03 eV (6%) on average, and the RPA alone lay 0.09 eV (17%) from the result. In tests of convergence alone, a finer mesh or a higher response cutoff moved the RPA by 0.01 eV (1%) on average.", "the functionals": "Against 25 measured energies of small molecules on bare MgO, TiO₂ and ZnO, r²SCAN+rVV10 passed our check. It missed them by 0.12 eV on average (20% of their mean), always binding too strongly, and changes between like cases by 0.08 eV (23%). The other methods' errors in the energies were 9% in rev-vdW-DF2, 17% in RPBE-D3, 24% in HSE06-D3 and 19% in ωB97M-V. None of those adsorbates had Cl or Ti, so this case counts as unchecked. In 76 adsorptions of molecules on silicon and, less often, its oxide and nitride, mostly weak ones, the mean differences from our values corrected to CCSD(T) were 8% (0.05 eV) for r²SCAN+rVV10, 10% for rev-vdW-DF2, 12% for ωB97M-V, 15% for RPBE-D3 and 17% for HSE06-D3. In 70 random cases, two searches that were at least as thorough as this one differed by over 0.05 eV in five (by up to 1.2 eV, or about 50%), and in a sixth only one of them found a minimum with the molecule whole. So a lower structure is missed in a few per cent or more. In 25 cases, 1.3 to 2 times the area moved the energy by 0.02 eV on average (1%), and 0.19 at most. In 27 cases on nine crystalline faces, a slab half as thick again moved it by 0.01 eV on average (1%) and 0.08 at most, but on rutile TiO₂(110) the thickness moved it by up to 0.3 eV (12%)."}, "notes": ["The energies here count from a higher, metastable form.", "In r²SCAN+rVV10 the search also met a lower product of a reaction, so the whole adsorbate is at best metastable."], "adsorption_energy_eV": {"RPA+rSE": -2.97, "RPA": -2.79, "r²SCAN+rVV10": -3.0, "rev-vdW-DF2": -2.4, "RPBE-D3": -2.03, "HSE06-D3": -3.27, "ωB97M-V": -3.14}, "agreement": "All the methods agree on the sign.", "parts_of_RPA+rSE_eV": {"without_correlation": -0.89, "RPA_correlation": -1.9, "single_excitations": -0.18}, "structure": {"about": "In Å, from the slab's nearest atom, with z along the outward normal.", "cell_ang": [[10.179, 0.0, 0.0], [0.0, 10.368, 0.0], [0.0, 0.0, 31.0]], "adsorbate": ["Ti 0.00 -0.23 1.73", "Cl 2.48 -0.43 1.36", "Cl -0.05 -2.40 2.19", "Cl -2.37 0.02 1.64", "Cl 0.26 1.56 3.00"], "nearest_atoms_of_the_slab": ["O 0.00 0.00 0.00", "Hf -1.77 1.31 -0.59", "Hf 3.49 1.18 -0.57", "Hf 1.45 -1.72 -0.87", "O 2.36 -3.14 0.21", "O -2.84 2.68 0.29", "O 5.15 0.01 -0.10", "O 2.81 -0.39 -1.76", "O 2.30 2.57 0.25", "O -2.87 -2.83 0.26", "Hf -3.89 -1.43 -0.83", "O -2.34 -0.31 -1.73", "O -0.27 -2.67 -1.30", "Hf -1.55 -3.99 -0.61", "O -0.10 -5.28 0.03"]}, "run_times": ["the RPA on PBEsol's orbitals, in the DFT code (101 atoms): 55 s on one H100.", "the RPA on PBEsol's orbitals, in the DFT code (96 atoms): 47 s on one H200.", "the RPA on PBEsol's orbitals, for the free adsorbate, in the DFT code (5 atoms): 21 s on one H200."]}